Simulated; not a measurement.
{"material": "amorphous Hf₁O₁.₇₁N₀.₁₉ on monolayer MoS₂", "family": "amorphous insulators on monolayer channels", "design": {"channel": "MoS2", "host": "Hf", "guest": null, "share": 0.3, "nitrogen": 0.1}, "what": "one periodic stack of amorphous Hf₁O₁.₇₁N₀.₁₉ and monolayer MoS₂, with two interfaces", "formula": "Hf38Mo12H8N8O68S24", "method": "A stack is periodic, with one perfect trigonal prismatic sheet of 12 formula units between the two faces of a film of the insulator. The film was melted and quenched alone by the learned potential PET-MAD, with every mass set to 25 u, and four hydrogens on each face, which extra anions balance (two H₂O in an oxide). Restraints kept it within 21 Å, the anions apart, and each hydrogen on an anion near its face. That potential, with D3's dispersion, laid the sheet on the film and set the stack's height. Then r²SCAN+rVV10 relaxed its atoms for up to about eight steps at Γ, and r²SCAN at one other k-point lined up the sheet and the film's middle by the potentials at their atoms. The insulator's edges are medians over 6 cells of the glass alone, which PET-MAD quenched and r²SCAN relaxed. They are from PBE0 with 1/ε∞ of exact exchange, in one snapshot of PET-MAD's zero-point and 300 K vibrations. The sheet is cut from the 2H crystal, as r²SCAN+rVV10 relaxes that. Its edges are the free sheet's in HSE06, each moved as spin–orbit coupling moves r²SCAN's. The code is our DFT code, but for the crystal, the spin–orbit shifts and the glass's ε∞, which are VASP's.", "check_against_measurements": {"summary": "This method failed its check, against 20 barriers for holes by photoemission on MoS₂ and WS₂ of one or more layers. A change of insulator was 1.31 eV off (root mean square), where 0.5 was allowed and predicting no change gives 1.28. The values were 1.0 eV off, and the worst, one each of TiO₂ and ZnO, 2.5 eV. Three changes of channel on silica were 0.95 eV off, against 0.57. Six conduction edges by internal photoemission were from 0.4 eV too low to 1.4 eV too high. These figures are from before hydrogen was tethered to the anions in the melt. The channel's gap, which the barrier for electrons subtracts, is unchecked, as are the density, the permittivity and the bonds.", "properties": {}}, "caveats": ["The barriers rest on the dipoles of the film's faces, which the potential and the assumed amount of hydrogen set, and the standard errors leave that out. The potential feels no long-range field, and nothing keeps a film unpolarised. So a stack's barriers are for the film's middle, between faces whose own can differ by 2 eV. An insulator that is grown on a sheet may meet it quite differently, and its screening of the sheet's gap isn't included.", "A stack has a gap if r²SCAN gives it over 0.3 eV at its one k-point. The others are averaged in, and the mean is unsound if they are the majority.", "By our own rule, a cell is partly crystallised if its cations' strongest Bragg peak is over half a perfect crystal's. Glassy ones have 0.15 to 0.4 of it, and some lie between.", "The hybrid's gaps of these glasses can miss those of real films by about 2 eV either way. Silica's is 9.9 eV against a measured 8.9 (Afanas'ev and Stesmans, 2000).", "The quick quench leaves defects in some films, such as molecules of water, or silicon with under four anions."], "against_photoemission": "This very pair wasn't compared. In the check's HfO₂ on multilayer MoS₂, the barrier for holes is 0.19 eV above the median of 2 series of measurements (whose values span 0.2 eV). Nitrogen moves the valence edge, and this design may miss by another amount.", "this_stack": {"electron_barrier_ev": 2.562, "hole_barrier_ev": 0.647, "r2scan_gap_at_one_k_point_ev": 1.628}, "mean_of_all_stacks": {"electron_barrier_ev": 2.334, "hole_barrier_ev": 0.873, "percent_with_a_gap": 100.0}, "partly_crystallised": false, "strongest_bragg_peak_of_the_cations": 0.401, "closest_pair_across_without_hydrogen": {"atoms": "S–N", "angstrom": 3.12}, "hydrogens_on_no_anion": 0, "oxygens_with_two_or_more_hydrogens": 0, "quench_ps": 13.8, "structure_from_learned_potential": {"lattice_angstrom": [[11.0, 0.0, 0.0], [-5.5, 9.526, 0.0], [0.0, 0.0, 24.339]], "sites_fractional": [["Mo", 0.1681, 0.6691, 0.0444], ["S", 0.8346, 0.3363, 0.9796], ["S", 0.8353, 0.3351, 0.106], ["Mo", 0.3348, 0.0024, 0.0443], ["S", 0.0022, 0.67, 0.9805], ["S", 0.0014, 0.6694, 0.1082], ["Mo", 0.1679, 0.1685, 0.044], ["S", 0.8342, 0.8351, 0.9797], ["S", 0.8349, 0.8367, 0.1074], ["Mo", 0.3346, 0.5022, 0.0441], ["S", 0.0022, 0.1683, 0.9795], ["S", 0.0013, 0.1693, 0.1075], ["Mo", 0.5014, 0.8358, 0.0441], ["S", 0.1696, 0.504, 0.9799], ["S", 0.1679, 0.502, 0.1078], ["Mo", 0.5009, 0.3348, 0.0443], ["S", 0.1681, 0.0021, 0.9804], ["S", 0.1681, 0.0026, 0.108], ["Mo", 0.6677, 0.6687, 0.0441], ["S", 0.3349, 0.3356, 0.9804], ["S", 0.3344, 0.3355, 0.108], ["Mo", 0.8347, 0.0026, 0.0436], ["S", 0.5012, 0.6683, 0.9805], ["S", 0.501, 0.6691, 0.1081], ["Mo", 0.6667, 0.168, 0.0435], ["S", 0.3341, 0.8357, 0.9806], ["S", 0.335, 0.8361, 0.1082], ["Mo", 0.8351, 0.5032, 0.0438], ["S", 0.5005, 0.169, 0.9802], ["S", 0.5015, 0.1689, 0.1081], ["Mo", 0.0015, 0.8357, 0.0441], ["S", 0.6672, 0.5017, 0.9803], ["S", 0.668, 0.502, 0.1081], ["Mo", 0.0027, 0.3356, 0.043], ["S", 0.6681, 0.0026, 0.9802], ["S", 0.6683, 0.0029, 0.1076], ["O", 0.9032, 0.6328, 0.5521], ["Hf", 0.2089, 0.1991, 0.7104], ["Hf", 0.9045, 0.6598, 0.6416], ["O", 0.9288, 0.6879, 0.728], ["Hf", 0.3408, 0.1099, 0.423], ["Hf", 0.6588, 0.8112, 0.8093], ["O", 0.5873, 0.9105, 0.6488], ["Hf", 0.706, 0.5618, 0.7581], ["O", 0.331, 0.3762, 0.5444], ["O", 0.9385, 0.2794, 0.3836], ["Hf", 0.7632, 0.2777, 0.4213], ["O", 0.1883, 0.4407, 0.4554], ["O", 0.5572, 0.0773, 0.7563], ["O", 0.4921, 0.6644, 0.6692], ["O", 0.6299, 0.6816, 0.571], ["Hf", 0.4471, 0.3872, 0.3392], ["O", 0.3163, 0.9161, 0.4674], ["Hf", 0.3619, 0.7373, 0.642], ["N", 0.7036, 0.4151, 0.814], ["Hf", 0.803, 0.0803, 0.3471], ["Hf", 0.4581, 0.5117, 0.6117], ["O", 0.6896, 0.2536, 0.5692], ["Hf", 0.111, 0.2721, 0.4022], ["Hf", 0.5236, 0.4206, 0.4937], ["O", 0.0606, 0.644, 0.443], ["Hf", 0.5118, 0.9579, 0.4547], ["O", 0.7189, 0.8736, 0.3462], ["N", 0.6115, 0.4473, 0.2861], ["O", 0.4709, 0.5655, 0.4661], ["O", 0.5669, 0.4177, 0.5789], ["Hf", 0.8412, 0.0779, 0.5116], ["O", 0.3576, 0.2221, 0.7624], ["N", 0.2638, 0.3971, 0.3527], ["N", 0.4997, 0.8243, 0.8611], ["O", 0.4757, 0.3392, 0.4158], ["O", 0.0341, 0.2198, 0.6943], ["O", 0.3507, 0.3981, 0.6787], ["N", 0.4636, 0.1219, 0.6388], ["Hf", 0.7082, 0.0378, 0.7252], ["Hf", 0.9512, 0.3379, 0.6771], ["O", 0.7012, 0.6119, 0.6704], ["O", 0.0181, 0.6107, 0.8459], ["O", 0.5434, 0.139, 0.4228], ["O", 0.2336, 0.1541, 0.6248], ["Hf", 0.1398, 0.768, 0.5106], ["O", 0.9662, 0.3142, 0.8555], ["O", 0.8442, 0.4519, 0.6348], ["O", 0.8017, 0.9586, 0.576], ["O", 0.2873, 0.6646, 0.7812], ["O", 0.7269, 0.7653, 0.2373], ["O", 0.8445, 0.7408, 0.3789], ["O", 0.3267, 0.5818, 0.5834], ["Hf", 0.1356, 0.6896, 0.7329], ["Hf", 0.3433, 0.5353, 0.7419], ["Hf", 0.0062, 0.9398, 0.4077], ["O", 0.8165, 0.4541, 0.3749], ["O", 0.1328, 0.9771, 0.6998], ["O", 0.3614, 0.1676, 0.3378], ["O", 0.1978, 0.3579, 0.7735], ["O", 0.9917, 0.0835, 0.3572], ["O", 0.6201, 0.0046, 0.5217], ["O", 0.5413, 0.5938, 0.7776], ["O", 0.4831, 0.7853, 0.4173], ["Hf", 0.3585, 0.5695, 0.4057], ["O", 0.8493, 0.2367, 0.7556], ["Hf", 0.5309, 0.2343, 0.7834], ["Hf", 0.7656, 0.3978, 0.2936], ["O", 0.3927, 0.1984, 0.5029], ["Hf", 0.7115, 0.8107, 0.6442], ["O", 0.7168, 0.2013, 0.326], ["Hf", 0.2555, 0.967, 0.6376], ["Hf", 0.9634, 0.8917, 0.7532], ["N", 0.5443, 0.5983, 0.3603], ["O", 0.8783, 0.2829, 0.4904], ["Hf", 0.6179, 0.3221, 0.6365], ["Hf", 0.8712, 0.6052, 0.4329], ["O", 0.5492, 0.8463, 0.7545], ["Hf", 0.1642, 0.4274, 0.5401], ["O", 0.614, 0.3674, 0.7152], ["Hf", 0.5773, 0.0513, 0.5994], ["O", 0.8996, 0.8244, 0.6131], ["O", 0.8673, 0.3916, 0.2308], ["O", 0.3309, 0.856, 0.7015], ["O", 0.1753, 0.9457, 0.3842], ["O", 0.7141, 0.6296, 0.4729], ["Hf", 0.7183, 0.665, 0.3031], ["Hf", 0.6629, 0.7537, 0.4179], ["O", 0.9821, 0.4835, 0.7396], ["O", 0.8081, 0.75, 0.807], ["Hf", 0.8965, 0.4278, 0.8167], ["O", 0.7496, 0.1748, 0.6595], ["Hf", 0.8252, 0.7853, 0.5335], ["Hf", 0.2133, 0.1512, 0.5445], ["O", 0.1692, 0.9451, 0.5584], ["N", 0.8304, 0.9172, 0.4666], ["O", 0.0568, 0.1958, 0.5286], ["O", 0.7925, 0.0161, 0.8116], ["O", 0.1924, 0.8374, 0.7916], ["O", 0.4289, 0.0627, 0.8423], ["O", 0.1123, 0.7374, 0.6471], ["O", 0.3643, 0.8729, 0.5851], ["Hf", 0.9914, 0.2067, 0.7978], ["O", 0.7454, 0.4174, 0.4772], ["Hf", 0.8758, 0.4249, 0.5489], ["O", 0.8891, 0.6286, 0.287], ["O", 0.0721, 0.0787, 0.7868], ["O", 0.9941, 0.8174, 0.4765], ["O", 0.9977, 0.3548, 0.5938], ["O", 0.1647, 0.1356, 0.4439], ["O", 0.1041, 0.576, 0.5369], ["N", 0.8086, 0.91, 0.7152], ["O", 0.2106, 0.5665, 0.6846], ["Hf", 0.3979, 0.8871, 0.7913], ["O", 0.7225, 0.0638, 0.4218], ["H", 0.7289, 0.7644, 0.1979], ["H", 0.8823, 0.3838, 0.1923], ["H", 0.2887, 0.0877, 0.3188], ["H", 0.9312, 0.6532, 0.251], ["H", 0.0837, 0.71, 0.8386], ["H", 0.4239, 0.7356, 0.8797], ["H", 0.3457, 0.0483, 0.8611], ["H", 0.5425, 0.8983, 0.8913]]}, "structure_after_r2scan": {"lattice_angstrom": [[11.0, 0.0, 0.0], [-5.5, 9.526, 0.0], [0.0, 0.0, 24.339]], "sites_fractional": [["Mo", 0.1813, 0.6917, 0.0339], ["S", 0.8479, 0.3595, 0.9691], ["S", 0.8493, 0.3594, 0.0966], ["Mo", 0.3487, 0.0261, 0.0341], ["S", 0.0154, 0.6929, 0.9695], ["S", 0.0148, 0.6921, 0.098], ["Mo", 0.1817, 0.192, 0.0338], ["S", 0.8479, 0.8584, 0.9697], ["S", 0.8494, 0.8598, 0.0982], ["Mo", 0.3477, 0.5247, 0.0344], ["S", 0.0154, 0.1914, 0.9692], ["S", 0.0152, 0.1929, 0.0977], ["Mo", 0.5152, 0.8588, 0.0343], ["S", 0.1826, 0.5259, 0.9691], ["S", 0.1803, 0.5244, 0.0979], ["Mo", 0.5154, 0.3593, 0.0342], ["S", 0.1822, 0.0256, 0.9695], ["S", 0.1818, 0.0256, 0.098], ["Mo", 0.6822, 0.6918, 0.0346], ["S", 0.3487, 0.3591, 0.9698], ["S", 0.3479, 0.3581, 0.0983], ["Mo", 0.8488, 0.0259, 0.0338], ["S", 0.5155, 0.6904, 0.9712], ["S", 0.5148, 0.6919, 0.0987], ["Mo", 0.6813, 0.1925, 0.0337], ["S", 0.3478, 0.8589, 0.9703], ["S", 0.348, 0.8586, 0.0982], ["Mo", 0.8484, 0.5263, 0.0335], ["S", 0.515, 0.1933, 0.9698], ["S", 0.5155, 0.1925, 0.0983], ["Mo", 0.0154, 0.859, 0.0338], ["S", 0.6813, 0.5259, 0.9696], ["S", 0.6825, 0.5253, 0.0986], ["Mo", 0.0155, 0.3588, 0.0328], ["S", 0.6821, 0.0261, 0.97], ["S", 0.6821, 0.0262, 0.0981], ["O", 0.8969, 0.6248, 0.5559], ["Hf", 0.2062, 0.1965, 0.7135], ["Hf", 0.8983, 0.6516, 0.645], ["O", 0.9227, 0.682, 0.7313], ["Hf", 0.3398, 0.1003, 0.4268], ["Hf", 0.6585, 0.8074, 0.8082], ["O", 0.5858, 0.9066, 0.6515], ["Hf", 0.7048, 0.5581, 0.7616], ["O", 0.3247, 0.37, 0.549], ["O", 0.9369, 0.2703, 0.3894], ["Hf", 0.7593, 0.2693, 0.4238], ["O", 0.1867, 0.4395, 0.4602], ["O", 0.5513, 0.0728, 0.7584], ["O", 0.4902, 0.6591, 0.6722], ["O", 0.6278, 0.6776, 0.5745], ["Hf", 0.4432, 0.3764, 0.3434], ["O", 0.3143, 0.9082, 0.4717], ["Hf", 0.3615, 0.7351, 0.6457], ["N", 0.699, 0.4099, 0.8181], ["Hf", 0.8033, 0.0722, 0.3518], ["Hf", 0.454, 0.5073, 0.6138], ["O", 0.681, 0.246, 0.5726], ["Hf", 0.1063, 0.2613, 0.4118], ["Hf", 0.527, 0.4128, 0.4964], ["O", 0.0578, 0.6357, 0.4475], ["Hf", 0.5093, 0.9478, 0.4584], ["O", 0.7181, 0.8652, 0.3487], ["N", 0.61, 0.4387, 0.2904], ["O", 0.4675, 0.5522, 0.4684], ["O", 0.5628, 0.4124, 0.5818], ["Hf", 0.8365, 0.0697, 0.5144], ["O", 0.3537, 0.2168, 0.7651], ["N", 0.2591, 0.3815, 0.3609], ["N", 0.5013, 0.8248, 0.8604], ["O", 0.4793, 0.33, 0.4186], ["O", 0.0207, 0.2111, 0.7046], ["O", 0.3463, 0.3931, 0.6811], ["N", 0.4551, 0.1169, 0.6413], ["Hf", 0.7012, 0.0326, 0.729], ["Hf", 0.938, 0.3283, 0.6789], ["O", 0.6952, 0.6011, 0.6733], ["O", 0.016, 0.6084, 0.8361], ["O", 0.5409, 0.128, 0.4263], ["O", 0.2225, 0.1476, 0.6279], ["Hf", 0.1377, 0.7622, 0.515], ["O", 0.9685, 0.3148, 0.8553], ["O", 0.8392, 0.4429, 0.6374], ["O", 0.8037, 0.955, 0.5794], ["O", 0.2829, 0.6611, 0.7854], ["O", 0.7225, 0.7539, 0.2391], ["O", 0.843, 0.7322, 0.3814], ["O", 0.3238, 0.5799, 0.5868], ["Hf", 0.1302, 0.6823, 0.7372], ["Hf", 0.3425, 0.5341, 0.7447], ["Hf", 0.0056, 0.9299, 0.4115], ["O", 0.8153, 0.4469, 0.3779], ["O", 0.1277, 0.9747, 0.7038], ["O", 0.3609, 0.1568, 0.3414], ["O", 0.2005, 0.3552, 0.7761], ["O", 0.9905, 0.0763, 0.3639], ["O", 0.6148, 0.9941, 0.5259], ["O", 0.5406, 0.5913, 0.7797], ["O", 0.4821, 0.7755, 0.4215], ["Hf", 0.3542, 0.5601, 0.4093], ["O", 0.8374, 0.2354, 0.7595], ["Hf", 0.5267, 0.2295, 0.787], ["Hf", 0.7627, 0.3892, 0.2963], ["O", 0.3913, 0.1935, 0.5066], ["Hf", 0.7086, 0.805, 0.648], ["O", 0.7181, 0.1955, 0.331], ["Hf", 0.2471, 0.9618, 0.6409], ["Hf", 0.9639, 0.8853, 0.7587], ["N", 0.5412, 0.589, 0.3625], ["O", 0.8702, 0.2751, 0.4941], ["Hf", 0.6112, 0.3168, 0.6403], ["Hf", 0.8694, 0.5978, 0.436], ["O", 0.5409, 0.8396, 0.755], ["Hf", 0.1607, 0.4237, 0.5442], ["O", 0.6127, 0.3616, 0.7194], ["Hf", 0.5697, 0.0454, 0.6022], ["O", 0.8955, 0.8175, 0.6174], ["O", 0.844, 0.3668, 0.2292], ["O", 0.3252, 0.8508, 0.7047], ["O", 0.1742, 0.936, 0.3872], ["O", 0.7127, 0.6236, 0.4758], ["Hf", 0.7141, 0.655, 0.3065], ["Hf", 0.6605, 0.7455, 0.4208], ["O", 0.9744, 0.477, 0.7374], ["O", 0.8063, 0.7454, 0.8124], ["Hf", 0.8894, 0.4169, 0.8149], ["O", 0.7399, 0.1683, 0.6625], ["Hf", 0.8233, 0.7791, 0.5371], ["Hf", 0.2104, 0.1474, 0.5468], ["O", 0.1635, 0.9405, 0.5609], ["N", 0.8286, 0.9096, 0.4698], ["O", 0.054, 0.1929, 0.5266], ["O", 0.7867, 0.0151, 0.8112], ["O", 0.1889, 0.8401, 0.7935], ["O", 0.4219, 0.0577, 0.8454], ["O", 0.1058, 0.732, 0.6515], ["O", 0.3567, 0.8673, 0.5887], ["Hf", 0.9898, 0.2033, 0.7972], ["O", 0.7392, 0.4098, 0.4804], ["Hf", 0.8692, 0.4166, 0.552], ["O", 0.8864, 0.6163, 0.2895], ["O", 0.0676, 0.073, 0.7926], ["O", 0.9914, 0.8078, 0.4799], ["O", 0.9919, 0.3428, 0.5972], ["O", 0.1635, 0.1214, 0.4497], ["O", 0.0976, 0.5686, 0.542], ["N", 0.7998, 0.8935, 0.7214], ["O", 0.2131, 0.5664, 0.689], ["Hf", 0.3931, 0.8842, 0.7927], ["O", 0.7197, 0.0538, 0.4258], ["H", 0.7062, 0.732, 0.2007], ["H", 0.8618, 0.3758, 0.1905], ["H", 0.2872, 0.0764, 0.3228], ["H", 0.9354, 0.6498, 0.2551], ["H", 0.0832, 0.7094, 0.8368], ["H", 0.4237, 0.7354, 0.8776], ["H", 0.3327, 0.0417, 0.8591], ["H", 0.5426, 0.8974, 0.8909]]}, "definitions": "The barrier for holes is the channel's valence edge less the insulator's, and that for electrons is the insulator's conduction edge less the channel's. By our own rule, the glass's valence edge passes over one filled level for every 20 anions, which in oxides usually puts it 0.2 to 0.7 eV under the highest, and with nitrogen can put it further. Its conduction edge passes over up to as many empty levels that are spread over fewer than ten atoms.", "run_times": ["r²SCAN and HSE06 on the channel in our DFT code, 2 runs (3 to 12 atoms): 8 to 30 s each on 16 vCPUs (AMD EPYC, Intel Xeon).", "melt, quench and vibrations of the glass with PET-MAD, 6 runs (99 atoms): 1,754 to 2,446 s each on 4 vCPUs (AMD EPYC).", "r²SCAN relaxation of the glass in our DFT code, 6 runs (99 atoms): 129 to 827 s each on 16 vCPUs (AMD EPYC, Intel Xeon).", "levels of the glass in our DFT code, once with HSE06 and twice with dielectric-dependent PBE0, 6 runs (99 atoms): 423 to 873 s each on 16 vCPUs (AMD EPYC, Intel Xeon).", "melt and quench of the film with PET-MAD, 16 runs (122 atoms): 1,343 to 2,650 s each on 4 vCPUs (AMD EPYC).", "relaxation of the sheet on the film with PET-MAD and D3, 16 runs (158 atoms): 455 to 1,662 s each on 4 vCPUs (AMD EPYC).", "r²SCAN+rVV10 relaxation of the stack in our DFT code, 16 runs (158 atoms): 114 to 162 s each on 16 vCPUs (AMD EPYC)."]}